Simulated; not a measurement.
{"formula": "Y2CoPtO6", "space_group": "P2_1/c", "property": "band gap", "method": {"name": "HSE06, without phonons or spin–orbit coupling, but for the values that name the coupling", "program": "dft", "known_error": "In our tests on 44 magnetic insulators of 3d metals, HSE06 missed the measured gap, mostly an edge of absorption, by 0.7 eV on average, and was usually too wide."}, "notes": ["The least direct gap is taken within one spin.", "Excitations within a partly filled d shell can absorb light far below this gap.", "That is with the moments along c, and is only an estimate, since a magnet's band edges may be other states in the two methods.", "Coordinates of k are in the reciprocal axes of the conventional cell.", "The remaining notes are on the crystal's structure and ground state.", "r²SCAN+U can choose the wrong magnetic order, or give one to a crystal that really has none."], "values": {"band_gap_eV": 3.44, "gap_type": "between opposite spins", "valence_top_at": "zone-boundary point k = (0.5, 0, −1)", "conduction_bottom_at": "zone-boundary point k = (0.5, 0.5, −0.5)", "least_direct_gap_eV": 3.58, "least_direct_gap_at": "zone-boundary point k = (0.5, 0.5, −0.5)", "band_gap_with_spin_orbit_eV": 3.44, "sizes_of_the_largest_moments_within_atomic_spheres_μB": {"Co": 2.58}}, "structure": {"cell": {"a": 5.288, "b": 5.739, "c": 9.284, "beta": 124.87}, "sites": [["Y", "4e", 0.2258, 0.0764, 0.7503], ["Co", "2a", 0, 0, 0], ["Pt", "2d", 0.5, 0, 0.5], ["O", "4e", 0.1267, 0.1884, 0.4406], ["O", "4e", 0.259, 0.6968, 0.4383], ["O", "4e", 0.3762, 0.0493, 0.2518]], "relaxed_in": "r²SCAN+U (U = 2.3 eV on Co)", "starting_structure": "a guess, made by putting other elements into a known structure and scaling its cell"}, "ground_state": {"method": "r²SCAN+U", "program": "dft", "energy_above_hull_meV_per_atom": 28, "band_gap_eV": 2.26, "band_gap_with_spin_orbit_eV": 2.26, "magnetic_order": "ferromagnetic"}, "notes_on_the_results": {"notes": ["The valence top is in the minority spin, and the conduction bottom in the other.", "Spin–orbit coupling doesn't change the gap in r²SCAN+U on this structure, and so is taken not to change HSE06's."]}, "run_times": {"this_property": ["HSE06 single point with band energies (20 atoms, 36 k-points, bands at 7 k-points, spin-polarised): 97 s on 16 vCPUs (AMD EPYC)."]}}